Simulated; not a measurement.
{"formula": "Na5IrO6", "space_group": "C2/m", "property": "relaxed structure and formation energy", "method": {"name": "r²SCAN", "program": "Our DFT code, and our DFT code for spin–orbit coupling, in r²SCAN's locally collinear form", "known_error": "On oxides and halides in our tests, it missed measured formation enthalpies by 0.07 eV per atom and volumes by 1% on average. Its competing phases and elements may have used any of our builds. Put on one zero, their energies agreed within 0.13 meV per atom in nine of ten, but about one magnetic run in fifty ended in another state."}, "notes": ["A learned potential took the relaxation's first steps, and DFT finished it. No distortion of lower symmetry was looked for, except any that an order of spins or orbitals brings, so the crystal may be unstable against one.", "The values with spin–orbit coupling rest on a further run, with no atom moved and the spins started along c. All the others leave it out. In our tests on six compounds, our DFT code and VASP differed by 0.01 eV per atom on average in the coupling's effect on the formation energy.", "The hull is built from a list of measured and predicted phases of these elements, in the same method. Most of those were relaxed by a learned potential and then loosely by DFT, which in a few left the potential's cell as it was.", "In our tests the cohesive energies of 22 transition metals missed by 0.4 eV per atom on average, and a compound carries its elements' errors in proportion.", "The states at the Fermi level are averaged over about 0.1 eV.", "A label such as Na1 counts that element's sites, in the structure's order.", "The formation energy is relative to bcc Na, fcc Ir and O₂ molecules.", "Our list of phases has no other structure of this formula, so none was compared.", "Without a U, r²SCAN can turn an insulating oxide or halide with moments into a metal.", "The magnetic orders were compared without spin–orbit coupling, which is strong on Ir, and can change which is lowest.", "r²SCAN can give a metal moments that are too large, or that the real one lacks, and can choose the wrong order."], "values": {"formation_energy_eV_per_atom": -1.429, "energy_above_hull_meV_per_atom": 0, "cohesive_energy_eV_per_atom": 3.89, "band_gap_eV": 0.0, "states_at_fermi_level_per_eV_per_atom": 0.41, "unenhanced_sommerfeld_coefficient_mJ_per_K2_per_mol_of_atoms": 0.97, "density_g_per_cm3": 4.72, "volume_Å3_per_atom": 11.83, "magnetic_order": "ferromagnetic", "kind_of_order_is_decided_in_this_method": true, "net_moment_μB_per_formula_unit": 2.0, "formation_energy_with_spin_orbit_eV_per_atom": -1.439, "band_gap_with_spin_orbit_eV": 0.0, "states_at_fermi_level_with_spin_orbit_per_eV_per_atom": 0.3, "dimensions_of_bonding": 3, "is_polar": false, "nearest_neighbours_Å": {"Ir–O": 1.9, "Na–O": 2.27}, "neighbours": {"Na1": "6 O (4 at 2.27 and 2 at 2.70 Å) [NaO₆ octahedron, uneven bonds, angles 74 to 106°]", "Na2": "6 O (2 at 2.31, 2 at 2.34 and 2 at 2.56 Å) [NaO₆ octahedron, uneven bonds, angles 71 to 99°]", "Na3": "6 O (2 at 2.31, 2 at 2.32 and 2 at 2.35 Å) [NaO₆ octahedron, angles 71 to 100°]", "Ir": "6 O (2 at 1.90 and 4 at 1.93 Å) [IrO₆ octahedron]", "O1": "1 Ir at 1.90 Å and 5 Na (2 at 2.32, 2 at 2.34 and 1 at 2.70 Å)", "O2": "1 Ir at 1.93 Å and 5 Na at 2.27 to 2.56 Å"}, "shortest_distances_of_other_pairs_Å": {"Na–Na": 3.16, "Na–Ir": 3.19}, "lowest_mixture_of_other_formulas": [{"formula": "Na4IrO5", "space_group": "P-1", "share_of_atoms": 0.833, "formation_energy_eV_per_atom": -1.471, "structure_is_by_analogy": true}, {"formula": "Na2O2", "space_group": "P-62m", "share_of_atoms": 0.167, "formation_energy_eV_per_atom": -1.196, "structure_is_from": "the Materials Project"}], "energy_above_that_mixture_meV_per_atom": -4}, "structure": {"cell": {"a": 5.638, "b": 9.69, "c": 5.548, "beta": 110.56}, "sites": [["Na", "2a", 0, 0, 0], ["Na", "4g", 0, 0.3257, 0], ["Na", "4h", 0, 0.1668, 0.5], ["Ir", "2d", 0, 0.5, 0.5], ["O", "4i", 0.2957, 0, 0.7085], ["O", "8j", 0.212, 0.3596, 0.7169]], "relaxed_in": "r²SCAN", "before_relaxation": {"source": "a calculated one from the Open Quantum Materials Database", "space_group": "C2/m", "cell": {"a": 5.661, "b": 9.707, "c": 5.572, "beta": 110.84}, "sites": [["Na", "2a", 0, 0, 0], ["Na", "4g", 0, 0.3259, 0], ["Na", "4h", 0, 0.1669, 0.5], ["Ir", "2d", 0, 0.5, 0.5], ["O", "4i", 0.2934, 0, 0.7093], ["O", "8j", 0.2141, 0.3581, 0.7196]]}}, "notes_on_the_results": {"notes": ["Through their 6 O, Na1 and Na2 each share edges with 10 Na and 2 Ir, and corners with 4 Na (Na–O–Na 160 to 163°) and 2 Ir. Through its 6 O, Na3 shares edges with 9 Na and 3 Ir, and corners with 6 Na (Na–O–Na 160 to 163°). Through its 6 O, Ir shares edges with 12 Na, and corners with 6 Na.", "The relaxed crystal is itself among the listed phases, one from OQMD.", "The spins' common axis was held where it started, and another may be lower in energy.", "With spin–orbit coupling, Ir's spin density can point many ways within each atom, and r²SCAN has no unique form for that. The run with it takes the locally collinear form, which follows the spin's direction at each point. The gap and Ir's spin can depend strongly on that choice, and on the code. The projected form, which is our DFT code's default and takes only the spin along one axis, tends to give narrower gaps, and the multicollinear form wider ones. None is known to be the most accurate. We haven't tested this form's energies or densities of states against another code."]}, "run_times": {"relaxation_and_ground_state": ["The learned potential PET-MAD, first guess at the structure, which DFT may not use (12 atoms): 13 s on 4 vCPUs (AMD EPYC).", "Our DFT code, r²SCAN single point, 2 runs (12 atoms): 14 s (192 k-points, light settings) and 17 s (4×4×4 k-mesh, spin-polarised) on 4 vCPUs (Intel Xeon).", "Our DFT code, r²SCAN single point, 12 runs (spin-polarised): from 7 s (24 atoms, 96 k-points, light settings) to 87 s (48 atoms, 72 k-points, light settings) on 16 vCPUs, summing to 5.3 min.", "Our DFT code, r²SCAN relaxation, 3 runs (spin-polarised): from 17 s (12 atoms, 288 k-points, 5 steps) to 2.0 min (48 atoms, 72 k-points, 9 steps) on 16 vCPUs, summing to 3.2 min.", "Our DFT code, r²SCAN single point with band energies, 3 runs (12 atoms, 768 k-points, spin-polarised): from 12 s (bands at 11 k-points) to 30 s (bands at 452 k-points) on 16 vCPUs (AMD EPYC), summing to 62 s.", "Our DFT code, r²SCAN single point (12 atoms, 150 k-points, with the density of states on a finer mesh, spin-polarised): 81 s on 4 vCPUs (Intel Xeon).", "Our DFT code, r²SCAN+SOC single point (12 atoms, 150 k-points, with the density of states on a finer mesh): 19 min on 4 vCPUs (Intel Xeon).", "Together these used 3.9 vCPU-hours."]}}